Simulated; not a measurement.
{"formula": "Rb2Li2PuO6", "space_group": "R-3m", "property": "electric field gradients and quadrupole couplings", "method": {"name": "r²SCAN", "program": "dft", "known_error": "In our tests on 74 crystals, none a known magnet or with a U, 83 quadrupole couplings lay typically 10% from the measured ones, but small ones can be far off, and in four salts with nearly degenerate d orbitals Fe's Mössbauer splittings were mostly 1.6 to 3 times too large."}, "notes": ["The gradients are for atoms at rest. Vzz is the tensor's principal value of largest size. A coupling is the size of eQVzz/h, for the isotope's tabulated quadrupole moment Q (Stone, IAEA, INDC(NDS)-0833, 2021).", "Spin–orbit coupling is left out, which can move the gradients at and beside Pu. In our tests it moved some heavy elements' by next to nothing, and Bi's in Bi₂Se₃ by over half.", "The gradients are those of the magnetic state, whose order, uneven filling of the orbitals or slight distortion can give a site a gradient or an asymmetry that the structure's symmetry forbids. Where it makes a site's atoms differ, the largest is given. An NQR line leaves out the hyperfine field of that order, which would split it.", "The remaining notes are on the crystal's structure and ground state.", "The ground state's two gaps alone don't show whether spin–orbit coupling has inverted the bands.", "With spin–orbit coupling a gap in r²SCAN is usually too narrow, unless the bands are inverted, so it needn't be nearer the real one than the gap without.", "r²SCAN can choose the wrong magnetic order, or give one to a crystal that really has none."], "caution": "The crystal's structure or ground state is in some doubt; see the notes after the results.", "structure": {"cell": {"a": 5.913, "c": 17.158}, "sites": [["Rb", "6c", 0, 0, 0.2191], ["Li", "6c", 0, 0, 0.4045], ["Pu", "3a", 0, 0, 0], ["O", "18h", 0.1532, 0.8468, 0.0684]], "relaxed_in": "r²SCAN", "starting_structure": "a calculated one from the Alexandria database"}, "values": {"sites": {"Rb": {"Vzz_1e21_V_per_m2": 1.79, "asymmetry": 0.0, "isotope": "87Rb", "quadrupole_coupling_size_MHz": 5.77, "highest_NQR_line_MHz": 2.88}, "Li": {"Vzz_1e21_V_per_m2": 0.42, "asymmetry": 0.0, "Vzz_axis": "along c", "isotope": "7Li", "quadrupole_coupling_size_MHz": 0.405, "highest_NQR_line_MHz": 0.203}, "Pu": {"Vzz_1e21_V_per_m2": null}, "O": {"Vzz_1e21_V_per_m2": 5.64, "asymmetry": 0.03, "isotope": "17O", "quadrupole_coupling_size_MHz": 3.49, "highest_NQR_line_MHz": 1.05}}}, "ground_state": {"method": "r²SCAN", "program": "dft", "energy_above_hull_meV_per_atom": 110, "magnetic_order": "ferrimagnetic"}, "notes_on_the_results": {"notes": ["In 10²¹ V/m², Vzz comes out as +9.87 (asymmetry 0.00) at Pu. That isn't given as a value, since the f shell may be partly filled, and this calculation can't be relied on for which of its orbitals are filled.", "The remaining notes are on the crystal's structure and ground state.", "Where a spin is spread over several atoms, as here, the gap in r²SCAN was typically about half of HSE06's in our tests."]}, "run_times": {"this_property": ["r²SCAN single point with electric field gradients (11 atoms, 245 k-points, spin-polarised): 72 s on 4 vCPUs (Intel Xeon)."]}}